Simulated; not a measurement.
{"formula": "PbInClF2", "space_group": "P2_1/m", "property": "spin–orbit splittings at the band edges", "method": {"name": "r²SCAN with spin–orbit coupling", "program": "dft", "known_error": "In our tests on 11 semiconductors with no atom heavier than tellurium, r²SCAN's split-off energies were typically 5% under the measured ones (in Carrier and Wei, arXiv:cond-mat/0403409), while its gaps are usually too narrow, and its spin splittings have had only one test against measurement (Sakano et al., arXiv:1205.3005)."}, "notes": ["The bands, and so the gap, were made self-consistent with spin–orbit coupling, with no atom moved.", "The crystal has an inversion, which with time reversal keeps every level twofold, so no band's spins are split.", "Coordinates of k are in the reciprocal axes of the conventional cell.", "The remaining notes are on the crystal's structure and ground state.", "Without spin–orbit coupling, the gap in r²SCAN+rVV10 of a halide of Tl or Pb is typically about 10% too narrow.", "With spin–orbit coupling a gap in r²SCAN+rVV10 is usually too narrow, so it needn't be nearer the real one than the gap without."], "structure": {"cell": {"a": 6.992, "b": 4.049, "c": 8.422, "beta": 105.78}, "sites": [["Pb", "2e", 0.1985, 0.25, 0.4195], ["In", "2e", 0.2208, 0.25, 0.9362], ["Cl", "2e", 0.5947, 0.25, 0.3409], ["F", "2e", 0.0128, 0.25, 0.629], ["F", "2e", 0.0032, 0.25, 0.1242]], "relaxed_in": "r²SCAN+rVV10", "starting_structure": "a calculated one from the Alexandria database"}, "values": {"r²SCAN_gap_without_the_coupling_eV": 2.7, "r²SCAN_gap_with_the_coupling_eV": 2.42, "valence_top_at": "near k = (0, 0.27, 0.5)", "conduction_bottom_at": "near k = (0.41, 0.37, 0.24)", "valence_spin_splitting_meV": 0, "valence_spin_splitting_coefficient_α_eV_Å": 0, "conduction_spin_splitting_meV": 0, "conduction_spin_splitting_coefficient_α_eV_Å": 0}, "ground_state": {"method": "r²SCAN+rVV10", "program": "dft", "energy_above_hull_meV_per_atom": 102, "magnetic_order": "none"}, "notes_on_the_results": {"notes": ["Without the coupling, neither edge is a threefold level that lies clear of the other bands, so no split-off energy is given."]}, "run_times": {"this_property": ["r²SCAN single point, 2 runs (10 atoms): 10 s (48 k-points) and 12 s (168 k-points) on 4 vCPUs (Intel Xeon).", "r²SCAN single point with band energies (10 atoms, 48 k-points, bands at 104 k-points): 7 s on 16 vCPUs (Intel Xeon).", "r²SCAN single point with band energies, 2 runs (10 atoms, 48 k-points): 11 s (bands at 55 k-points) and 28 s (bands at 64 k-points) on 4 vCPUs (Intel Xeon).", "r²SCAN+SOC single point with band energies (10 atoms, 48 k-points, with a search for the band edges over many further k-points): 11 s on 16 vCPUs (Intel Xeon).", "Together these used 8.9 vCPU-minutes."]}}